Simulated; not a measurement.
{"material": "amorphous La₈₁Ti₁₉ oxide", "family": "amorphous high-κ oxides", "design": {"base": "La", "second": "Ti", "second_percent": 19, "third": null, "third_percent": 0, "fourth": null, "fourth_percent": 0, "nitrogen": 0}, "nominal_atomic_percent": {"La": 31.21, "O": 61.46, "Ti": 7.32}, "method": "One cell of this glass, which learned potentials quenched from the melt and DFT then relaxed. One cell's values scatter about the glass's. Springs kept the hot anions from pairing. So fast a quench leaves more disorder than a real glass has, and the composition may really crystallise or unmix. VASP then calculated the cells in r²SCAN+rVV10 at one k-point, without spin. A cell counts as relaxed if no force is over 0.15 eV/Å. A learned potential proposes how the ions follow a strain or a field, and directions in which it slides are pinned. That can leave one cell's modulus a fifth too high. The moduli are Voigt's averages, an upper bound. Neighbours are counted within 1.32 times the cation's usual distance to its three nearest anions, and their means are over the cations. The mean bond length averages each kind of bond's median. The formation energy is from the elements' crystals and molecules, whose runs had their own cutoff and k-meshes, with no correction. The electrons' responses are plain r²SCAN's. The spectrum is of independent electrons on a finer mesh, with the empty bands raised by HSE06's shift. Tauc's line is fitted where α is 30,000 to 200,000 per cm, and no gap is given where it ends well below the cells' lowest transitions. The index is at 633 nm, from ε∞ in a finite field, with that spectrum's dispersion.", "check_against_measurements": {"summary": "Against measurements on dense films and bulk glasses of oxides and oxynitrides, this method's mean error, and its root-mean-square error in a change, were: density 1% low and 5% (45 cases); Young's modulus 18% low and 21% (29 cases); index 1% high and 3% (34 cases); dielectric constant κ 3% low and 37% (76 cases); Tauc gap 13% low and 23% (31 cases, and 1 with no value). Over amorphous materials of all sorts, they were 1% high and 2% for 50 bond lengths, and 1% high and 13% for 53 coordination numbers. No formation energy or thermal conductivity was compared.", "properties": {"density": {"bar": "met", "least_change_taken_as_resolved": "12%"}, "Young's modulus": {"bar": "missed, with an error in a change of 21% (23% among films), against a bar of 11% and 64% for predicting no change", "least_change_taken_as_resolved": "26%"}, "refractive index": {"bar": "missed, with an error in a change of 4.1% among films, against a bar of 3.5% and 19% for predicting no change", "least_change_taken_as_resolved": "7%"}, "dielectric constant κ": {"bar": "missed, with an error in a change of 37% (45% among films), against a bar of 15% and 90% for predicting no change", "least_change_taken_as_resolved": "57%"}, "Tauc gap": {"bar": "missed, with an error in a change of 23%, against a bar of 9% and 39% for predicting no change", "least_change_taken_as_resolved": "26%"}, "mean bond length": {"bar": "missed, with an error in a change of 2.7% among films, against a bar of 2% and 22% for predicting no change", "least_change_taken_as_resolved": "4%"}, "mean coordination number": {"bar": "missed, with an error in a change of 13% (15% among films), against a bar of 10% and 69% for predicting no change", "least_change_taken_as_resolved": "17%"}}}, "known_limit": "In the comparison with measurements, five of nine films with much La or Zr had a calculated κ of 1.6 to 1.8 times the measured one, though two of LaLuO₃ had a third too little. So a rise in κ that comes from adding either may not be real.", "atoms_in_the_cell": {"La": 32, "O": 62, "Ti": 7}, "density_g_per_cm3": 5.96, "youngs_modulus_gpa": 78.274, "mean_coordination": 6.564, "mean_bond_length_angstrom": 2.407, "formation_energy_ev_per_atom": -3.656, "bulk_modulus_gpa": 90.394, "shear_modulus_gpa": 28.869, "failures": [], "structure_from_the_learned_potential": {"cubic_cell_side_angstrom": 11.727, "positions_angstrom": {"La": [[9.737, 10.202, 10.026], [7.033, 4.82, 2.736], [8.563, 6.897, 0.25], [4.264, 6.54, 6.817], [0.255, 3.004, 3.192], [3.503, 1.056, 3.726], [4.729, 7.128, 0.353], [0.552, 6.834, 6.139], [8.043, 1.073, 8.327], [10.564, 6.325, 3.305], [3.141, 4.983, 9.461], [0.762, 7.661, 9.488], [6.071, 11.118, 5.955], [10.674, 3.971, 9.705], [4.391, 1.208, 9.136], [0.126, 11.219, 4.094], [4.737, 8.605, 3.98], [2.404, 10.31, 6.756], [5.87, 3.174, 5.974], [7.634, 6.676, 5.423], [2.131, 2.518, 6.494], [4.919, 3.095, 0.802], [3.275, 5.177, 3.48], [1.171, 5.797, 0.609], [9.904, 3.57, 6.212], [6.34, 9.029, 8.767], [8.528, 1.298, 3.636], [1.442, 0.245, 0.491], [8.002, 9.47, 2.827], [6.718, 4.548, 9.23], [9.678, 9.583, 6.363], [5.167, 10.985, 0.967]], "O": [[2.895, 9.901, 0.959], [6.533, 5.61, 0.498], [3.763, 1.165, 1.382], [10.586, 1.861, 4.74], [3.461, 5.024, 0.836], [4.884, 9.216, 10.729], [11.013, 7.251, 11.539], [0.057, 2.652, 7.862], [4.552, 3.367, 10.258], [2.121, 6.673, 7.873], [0.942, 5.227, 10.056], [3.262, 7.527, 2.335], [9.305, 4.885, 1.823], [11.359, 4.899, 5.04], [8.823, 5.687, 9.955], [2.462, 9.75, 3.824], [8.897, 3.252, 8.25], [5.244, 11.044, 3.652], [5.636, 11.252, 8.334], [2.04, 0.68, 8.173], [1.271, 1.007, 2.662], [8.821, 2.784, 11.107], [2.366, 9.419, 8.98], [10.664, 11.58, 8.16], [10.466, 8.5, 8.49], [2.652, 6.675, 5.144], [8.315, 7.091, 2.857], [11.284, 3.826, 0.396], [2.508, 7.698, 11.118], [0.464, 7.766, 2.107], [5.913, 8.794, 1.782], [5.089, 3.42, 3.327], [0.237, 9.783, 11.025], [10.099, 1.855, 1.962], [6.217, 2.469, 8.232], [1.779, 0.387, 5.392], [6.388, 5.228, 7.017], [4.401, 1.264, 6.053], [5.478, 6.326, 4.367], [5.03, 6.4, 9.346], [6.033, 1.192, 11.349], [9.545, 9.216, 0.901], [8.238, 8.323, 10.097], [8.105, 4.211, 4.739], [7.516, 2.673, 1.614], [1.001, 5.116, 2.719], [0.41, 9.423, 6.017], [10.561, 5.882, 7.941], [0.436, 10.225, 1.917], [0.141, 1.264, 10.414], [2.346, 3.138, 4.314], [8.407, 0.207, 10.55], [3.663, 4.093, 7.271], [3.282, 11.425, 10.717], [8.005, 7.521, 7.545], [9.998, 7.506, 5.213], [7.564, 11.657, 1.572], [8.081, 10.394, 7.821], [9.437, 10.857, 4.202], [7.502, 1.305, 5.84], [4.575, 9.016, 6.475], [7.141, 9.018, 4.969]], "Ti": [[9.626, 3.277, 0.945], [3.093, 9.564, 10.623], [7.719, 1.21, 0.235], [2.037, 8.935, 2.303], [0.275, 0.989, 8.673], [11.304, 8.906, 0.78], [9.284, 7.035, 8.69]]}}, "structure_relaxed_by_dft": {"cubic_cell_side_angstrom": 11.716, "positions_angstrom": {"La": [[9.707, 10.182, 10.043], [7.029, 4.81, 2.723], [8.539, 6.897, 0.255], [4.247, 6.536, 6.801], [0.245, 3.005, 3.173], [3.509, 1.063, 3.72], [4.729, 7.128, 0.347], [0.547, 6.849, 6.122], [8.097, 1.105, 8.339], [10.551, 6.315, 3.283], [3.154, 4.984, 9.455], [0.769, 7.669, 9.461], [6.086, 11.108, 5.967], [10.69, 3.993, 9.691], [4.385, 1.19, 9.118], [0.135, 11.207, 4.096], [4.73, 8.586, 3.959], [2.445, 10.299, 6.755], [5.87, 3.171, 5.978], [7.637, 6.667, 5.41], [2.119, 2.514, 6.488], [4.911, 3.077, 0.786], [3.279, 5.165, 3.478], [1.18, 5.79, 0.612], [9.896, 3.573, 6.196], [6.293, 8.983, 8.746], [8.524, 1.294, 3.636], [1.438, 0.235, 0.494], [8.001, 9.459, 2.828], [6.74, 4.537, 9.237], [9.649, 9.576, 6.368], [5.16, 10.973, 0.97]], "O": [[2.906, 9.882, 0.967], [6.522, 5.59, 0.473], [3.751, 1.166, 1.376], [10.585, 1.858, 4.722], [3.469, 5.021, 0.827], [4.905, 9.22, 10.728], [10.999, 7.257, 11.52], [0.054, 2.651, 7.862], [4.515, 3.332, 10.247], [2.123, 6.667, 7.856], [0.956, 5.245, 10.044], [3.25, 7.503, 2.328], [9.296, 4.881, 1.805], [11.338, 4.899, 5.026], [8.831, 5.683, 9.961], [2.465, 9.72, 3.837], [8.889, 3.294, 8.232], [5.249, 11.029, 3.651], [5.462, 11.125, 8.268], [2.028, 0.682, 8.177], [1.269, 1.009, 2.657], [8.808, 2.783, 11.069], [2.381, 9.41, 8.964], [10.594, 11.618, 8.205], [10.45, 8.51, 8.504], [2.638, 6.664, 5.131], [8.281, 7.067, 2.854], [11.277, 3.838, 0.402], [2.502, 7.706, 11.103], [0.461, 7.753, 2.104], [5.926, 8.767, 1.768], [5.086, 3.401, 3.318], [0.222, 9.81, 11.019], [10.087, 1.846, 1.938], [6.23, 2.442, 8.252], [1.785, 0.389, 5.395], [6.406, 5.209, 7.025], [4.405, 1.257, 6.062], [5.469, 6.297, 4.376], [5.039, 6.41, 9.352], [6.029, 1.169, 11.341], [9.53, 9.196, 0.906], [8.207, 8.305, 10.078], [8.113, 4.214, 4.712], [7.519, 2.664, 1.602], [1.012, 5.115, 2.724], [0.418, 9.421, 6.052], [10.557, 5.907, 7.925], [0.434, 10.204, 1.933], [0.17, 1.325, 10.417], [2.341, 3.136, 4.314], [8.407, 0.21, 10.549], [3.669, 4.065, 7.269], [3.266, 11.417, 10.716], [8.015, 7.522, 7.525], [9.993, 7.522, 5.179], [7.557, 11.635, 1.583], [8.017, 10.416, 7.795], [9.418, 10.851, 4.221], [7.508, 1.332, 5.838], [4.571, 8.958, 6.431], [7.137, 8.997, 4.974]], "Ti": [[9.615, 3.27, 0.92], [3.106, 9.561, 10.61], [7.715, 1.204, 0.245], [2.031, 8.924, 2.308], [0.269, 0.995, 8.685], [11.291, 8.9, 0.773], [9.273, 7.045, 8.699]]}}, "run_times": ["melt and quench on the learned potential PET-MAD-S 1.6 (with VASP's single points, to correct its pressure), 6 runs (101 to 104 atoms): 5,609 to 8,663 s each on 4 vCPUs (AMD EPYC, Intel Xeon).", "r²SCAN+rVV10 relaxation in VASP, 6 runs (101 to 104 atoms): 966 to 4,099 s each on 16 vCPUs (AMD EPYC, Intel Xeon).", "r²SCAN response to a field in VASP, 4 runs (101 to 104 atoms): 4,170 to 6,580 s each on 16 vCPUs (AMD EPYC).", "r²SCAN+rVV10 force constants in VASP, 4 runs (101 to 104 atoms): 2,135 to 3,058 s each on 16 vCPUs (AMD EPYC).", "r²SCAN+rVV10 elastic constants in VASP, 6 runs (101 to 104 atoms): 2,058 to 6,061 s each on 16 vCPUs (AMD EPYC, Intel Xeon).", "HSE06 levels in VASP, 4 runs (101 to 104 atoms): 477 to 770 s each on 16 vCPUs (AMD EPYC, Intel Xeon).", "r²SCAN optical spectrum in VASP, 4 runs (101 to 104 atoms): 1,287 to 2,253 s each on 16 vCPUs (AMD EPYC, Intel Xeon).", "r²SCAN response to a field in VASP (again, by damped steps, as the Born charges had missed their sum rule) (104 atoms): 5,943 s on 16 vCPUs (AMD EPYC)."]}